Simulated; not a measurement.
{"formula": "FeRh2", "space_group": "Cm", "property": "relaxed structure and formation energy", "method": {"name": "r²SCAN", "program": "dft", "known_error": "On magnetic metals in our tests, it missed measured formation enthalpies by 0.08 eV per atom and volumes by 2% on average. Its competing phases and elements may have used any of our builds. Put on one zero, their energies agreed within 0.13 meV per atom in nine of ten, but about one magnetic run in fifty ended in another state."}, "notes": ["A learned potential took the relaxation's first steps, and DFT finished it. No distortion of lower symmetry was looked for, except any that an order of spins or orbitals brings, so the crystal may be unstable against one.", "The hull is built from a list of measured and predicted phases of these elements, in the same method. Most of those were relaxed by a learned potential and then loosely by DFT, which in a few left the potential's cell as it was.", "In our tests the cohesive energies of 22 transition metals missed by 0.4 eV per atom on average, and a compound carries its elements' errors in proportion.", "The states at the Fermi level are averaged over about 0.1 eV.", "A label such as Fe1 counts that element's sites, in the structure's order.", "The formation energy is relative to ferromagnetic bcc Fe and fcc Rh.", "r²SCAN puts the magnetic metals Cr, Fe and Co too low in energy beside many of their compounds, so one that has been made can seem unstable, most of all where that element is among its competing phases. In our tests, the formation energies of CoSb, Co₂P, Zr₂Co, HfCo₂, FeGe, FeSi and Cr₃Si lay about 0.1 to 0.2 eV per atom above measured ones, but those of Pt's alloys with Cr or Fe (CrPt₃, FePt, FePt₃ and Fe₃Pt) lay about as far below.", "r²SCAN can give a metal moments that are too large, or that the real one lacks, and can choose the wrong order."], "structure": {"cell": {"a": 9.697, "b": 2.696, "c": 6.333, "beta": 104.7}, "sites": [["Fe", "2a", 0, 0, 0], ["Fe", "2a", 0.3301, 0, 0.6748], ["Rh", "2a", 0.049, 0, 0.6208], ["Rh", "2a", 0.3885, 0, 0.2808], ["Rh", "2a", 0.6666, 0, 0.3402], ["Rh", "2a", 0.7249, 0, 0.9459]], "relaxed_in": "r²SCAN", "before_relaxation": {"source": "a calculated one from the Alexandria database", "space_group": "Cm", "cell": {"a": 9.803, "b": 2.704, "c": 6.386, "beta": 104.57}, "sites": [["Fe", "2a", 0, 0, 0], ["Fe", "2a", 0.3369, 0, 0.6807], ["Rh", "2a", 0.0551, 0, 0.6235], ["Rh", "2a", 0.393, 0, 0.2845], ["Rh", "2a", 0.6699, 0, 0.3416], ["Rh", "2a", 0.7255, 0, 0.9508]]}}, "values": {"formation_energy_eV_per_atom": -0.086, "energy_above_hull_meV_per_atom": 73, "cohesive_energy_eV_per_atom": 5.27, "band_gap_eV": 0.0, "states_at_fermi_level_per_eV_per_atom": 0.78, "unenhanced_sommerfeld_coefficient_mJ_per_K2_per_mol_of_atoms": 1.85, "density_g_per_cm3": 10.85, "volume_Å3_per_atom": 13.34, "magnetic_order": "antiferromagnetic", "kind_of_order_is_decided_in_this_method": true, "net_moment_μB_per_formula_unit": 0.0, "dimensions_of_bonding": 3, "is_polar": true, "nearest_neighbours_Å": {"Fe–Rh": 2.56, "Rh–Rh": 2.63}, "neighbours": {"Fe1": "8 Rh at 2.56 to 2.70 Å and 4 Fe (2 at 2.66 and 2 at 2.70 Å) [anticuboctahedron]", "Fe2": "8 Rh at 2.59 to 2.70 Å and 4 Fe (2 at 2.66 and 2 at 2.70 Å) [anticuboctahedron]", "Rh1": "4 Fe (1 at 2.56, 2 at 2.61 and 1 at 2.66 Å) and 8 Rh (4 at 2.68 and 4 at 2.70 Å) [anticuboctahedron]", "Rh2": "9 Rh at 2.63 to 2.70 Å and 3 Fe (2 at 2.67 and 1 at 2.70 Å) [anticuboctahedron]", "Rh3": "8 Rh (1 at 2.63, 2 at 2.65 and 5 at 2.70 Å) and 4 Fe (2 at 2.67 and 2 at 2.70 Å) [anticuboctahedron]", "Rh4": "5 Fe (2 at 2.59, 1 at 2.60 and 2 at 2.66 Å) and 7 Rh (2 at 2.67, 2 at 2.68 and 3 at 2.70 Å) [anticuboctahedron]"}, "lowest_mixture_of_other_formulas": [{"formula": "FeRh", "space_group": "Pm-3m", "share_of_atoms": 0.556, "formation_energy_eV_per_atom": -0.235, "structure_is_from": "the Materials Project"}, {"formula": "FeRh7", "space_group": "Fm-3m", "share_of_atoms": 0.444, "formation_energy_eV_per_atom": -0.065, "structure_is_from": "Alexandria"}], "energy_above_that_mixture_meV_per_atom": 73}, "notes_on_the_results": {"notes": ["Another structure of this formula, one from Alexandria in space group Cmmm, lies 13 meV per atom below the crystal. That structure has a formation energy of −0.099 eV per atom and 13.4 Å³ per atom, and is listed with 6 atoms in its primitive cell. On its own mesh of k-points, that structure's gap is zero in r²SCAN."]}, "run_times": {"relaxation_and_ground_state": ["The learned potential PET-OMat, first guess at the structure, which DFT may not use (6 atoms): 7 s on 4 vCPUs (Intel Xeon).", "r²SCAN single point, 7 runs (6 atoms): from 26 s (120 k-points, spin-polarised) to 66 s (600 k-points, spin-polarised, light settings) on 4 vCPUs (Intel Xeon), summing to 5.7 min.", "r²SCAN single point, 13 runs (spin-polarised): from 11 s (12 atoms, 240 k-points, light settings) to 76 s (12 atoms, 576 k-points) on 16 vCPUs (Intel Xeon), summing to 7.5 min.", "r²SCAN relaxation, 6 runs (spin-polarised): from 39 s (12 atoms, 240 k-points, 6 steps) to 63 s (12 atoms, 576 k-points, 4 steps) on 16 vCPUs (Intel Xeon), summing to 4.8 min.", "r²SCAN single point with band energies (12 atoms, 576 k-points, bands at 378 k-points, spin-polarised): 85 s on 16 vCPUs (Intel Xeon).", "Together these used 4.1 vCPU-hours."]}}